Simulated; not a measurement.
{"step": "RuO3* → RuO2* + O*", "face": "Ru(0001)", "about": "Part of a network of reactions for the thermal atomic layer deposition of Ru on itself. The slab was cut from the crystal at rev-vdW-DF2's lattice (a = 2.711, c = 4.276 Å), and is 6.4 Å thick, with its lowest 50% of atoms held. In rev-vdW-DF2's tests of this slab with Cl, CO and an adatom, a finer k-mesh than the energies' moved an energy of adsorption by up to 0.01 eV (0.5%), a wider cell (where the site was the same) by 0.01 eV (0.6%), and more held layers by 0.07 eV (3.3%), where the percentages are of those energies' mean size.", "method": "Plane-wave PAW DFT in our DFT code. rev-vdW-DF2 made the structures and vibrations, from starts that learned potentials proposed, and r²SCAN+rVV10, optB88-vdW and RPBE are single points on those structures. optB88-vdW is close kin to rev-vdW-DF2, so their agreement shows little, and RPBE has no dispersion, so it binds large fragments too weakly. A star marks what is adsorbed. Each fragment is alone in its cell on a clean face, where a film that grows is crowded and rough. Energies are electronic, with no zero-point energy unless they say so. The slab is Ru64, with its lowest 32 atoms held, in a cell of 1.02 nm² by 22.5 Å, with a dipole correction. Its k-mesh is 2×2 shifted for structures and 3×3 shifted for energies, which are extrapolated from a Gaussian smearing of 0.2 eV. Each energy had a search for lower electronic states. rev-vdW-DF2's also tested for a magnet, and the other methods have spin only where it found one. Wavenumbers are with the slab held still, so by the reduced mass the stretch of a bond to one of its atoms is too low, by up to about half where that atom is much the lighter. Reactants and products are each at their lowest found, and apart, from runs that aren't among those timed here. Free molecules and solids were relaxed in rev-vdW-DF2 too, in cells and meshes of their own, and each method has one cutoff for them and the slab. Atoms count as bonded within 1.22 times the sum of their covalent radii plus 0.1 Å, and hollows of different stacking aren't told apart.", "search": "The learned potential PET-MAD began 18 scans and 40 guesses with the bonds half made, and refined the lowest, which it also tried at 24 other places. Another learned potential climbed from 32 copies of the lowest tops. DFT tried 3 of the lowest paths, and a lower one may exist. Moves between sites and conformers are taken to be faster than the step. One calculator jumped between all these structures, which is the likely cause of any warning on its trajectory's energy.", "known_errors": ["Against 15 barriers of small molecules on Ru, Rh, Ir and NiAl, derived from measurements (three are those of functionals that match molecular beams, one of them RPBE), the mean absolute error was 0.41 eV (46% of the mean size) in rev-vdW-DF2, 0.50 (55%) in r²SCAN+rVV10, 0.35 (39%) in optB88-vdW and 0.16 (18%) in RPBE. On average rev-vdW-DF2 put the 7 from the gas 0.56 eV (77%) too low, the 5 splittings on the surface 0.29 eV (31%) too low and the 3 recombinations 0.28 eV (22%) too high. In rev-vdW-DF2, 29 differences between them of over 0.2 eV (0.87 on average) were 58% off, and 86% had the right sign. So rev-vdW-DF2 missed our pass mark (0.2 eV and 25%, with differences under 50% off and 85% right in sign). RPBE met it. Trends between faces are barely tested. No measured case had a halogen, a precursor or a large ligand, or was on Mo or a silicide.", "In all 26 whole reactions that were checked against tabulated enthalpies (of metal halides, carbonyls and RuO₄), all four methods put the way from the gaseous precursor to the film too far uphill, by a mean 1.6 to 1.9 eV a molecule (47% to 57% of the mean size). Their spread doesn't show this error, and how it's shared among the steps is unknown.", "A random 162 steps were searched again on PET-MAD alone, about three times as hard and from another seed. In rev-vdW-DF2 its top was over 0.1 eV lower (about 14% of a typical barrier) in 24, and that much higher in 11. Only 10 of the lower ones were converged saddles that lead to the products, and those were at most 0.5 eV lower.", "As a test of the program alone, VASP made r²SCAN+rVV10 single points on the same structures for 1099 steps of smaller fragments without spin. Its barriers differed from our DFT code's by a mean 0.004 eV (0.6% of their mean size), and by at most 0.03."], "outcome": "The top is a saddle that was converged on DFT's forces, with a negative curvature along its mode. DFT relaxations from its two sides gave the structures before and after it. Those could stop at 0.05 eV/Å, so either may be a shelf and no true minimum.", "top_above_the_reactants_eV": {"rev-vdW-DF2": 0.35, "r²SCAN+rVV10": 0.37, "optB88-vdW": 0.34, "RPBE": 0.48, "range": "0.14 eV, 36% of their mean size (0.03 eV without RPBE)"}, "top_above_the_free_molecule_eV": {"rev-vdW-DF2": -4.58, "r²SCAN+rVV10": -5.23, "optB88-vdW": -4.53, "RPBE": -3.08, "range": "2.15 eV, 49% of their mean size (0.70 eV without RPBE)", "signs": "agree"}, "reaction_energy_eV": {"rev-vdW-DF2": -0.76, "r²SCAN+rVV10": -0.84, "optB88-vdW": -0.76, "RPBE": -0.4, "range": "0.44 eV, 64% of their mean size (0.08 eV without RPBE)", "signs": "agree"}, "rates": {"about": "By transition-state theory, at kT/h over the highest in free energy of the top and the two sides, with no tunnelling, diffusion or count of equivalent paths. Where two fragments meet, a constant is per site, and is to be multiplied by both coverages. The adsorbate's atoms vibrate harmonically on a rigid slab, with imaginary modes and those under 50 cm⁻¹ raised to that, which understates the entropy of what is loosely bound.", "°C": [200, 300, 400], "forward": {"rev-vdW-DF2_zero_point_change_to_the_top_eV": -0.03, "rev-vdW-DF2_prefactor_over_the_top_at_300_°C_per_s": "4.0e+12", "log10_rate_constant_per_s": {"rev-vdW-DF2": [9.2, 9.8, 10.3], "r²SCAN+rVV10": [9.0, 9.7, 10.1], "optB88-vdW": [9.2, 9.9, 10.3], "RPBE": [7.8, 8.7, 9.3], "range": [1.4, 1.2, 1.0], "range_without_RPBE": [0.2, 0.2, 0.2]}}, "backward": {"rev-vdW-DF2_zero_point_change_to_the_top_eV": -0.01, "rev-vdW-DF2_prefactor_over_the_top_at_300_°C_per_s": "1.2e+13", "log10_rate_constant_per_s": {"rev-vdW-DF2": [1.4, 3.5, 4.9], "r²SCAN+rVV10": [0.3, 2.6, 4.2], "optB88-vdW": [1.4, 3.5, 4.9], "RPBE": [3.8, 5.5, 6.6], "range": [3.5, 2.9, 2.4], "range_without_RPBE": [1.1, 0.9, 0.7]}}, "from_the_gas": {"about": "Of an ideal gas that is trapped at every collision, and then either leaves or takes this step, on 15 sites a nm².", "collisions_per_site_and_s_at_10_Pa": [6600.0, 6000.0, 5500.0], "log10_chance_per_collision": {"rev-vdW-DF2": [0.0, 0.0, 0.0], "r²SCAN+rVV10": [0.0, 0.0, 0.0], "optB88-vdW": [0.0, 0.0, 0.0], "RPBE": [0.0, 0.0, 0.0], "range": [0.0, 0.0, 0.0], "range_without_RPBE": [0.0, 0.0, 0.0]}}}, "in_rev-vdW-DF2": {"apart": {"RuO3*": "Ru to 3 Ru; O to 1 Ru (×3)", "RuO2*": "Ru to 3 Ru; O to 2 Ru (×2)", "O*": "O to 3 Ru"}, "along_the_path": {"before": {"eV_against_the_top_on_the_structures_mesh": 0.0, "parting_Ru1–O3_Å": 2.07, "bonded": "Ru to 3 Ru; O to 1 Ru (×2); O to 2 Ru"}, "top": {"eV_against_the_top_on_the_structures_mesh": 0.0, "parting_Ru1–O3_Å": 2.14, "bonded": "Ru to 3 Ru; O to 1 Ru (×2); O to 2 Ru"}, "after": {"eV_against_the_top_on_the_structures_mesh": -0.43, "parting_Ru1–O3_Å": 3.08, "bonded": "Ru to 3 Ru; O to 1 Ru (×2); O to 3 Ru"}}, "at_the_top": {"bonds_to_the_slab_Å": {"Ru1–Ru(s)": [2.48, 2.53, 2.56], "O2–Ru(s)": [1.96], "O3–Ru(s)": [2.02, 2.07], "O4–Ru(s)": [2.02]}, "own_bonds_Å": {"Ru1–O2": 1.85, "Ru1–O3": 2.14, "Ru1–O4": 1.81}, "bader_charge_e": -1.4, "bader_charges_e": {"Ru1": 1.03, "O2": -0.77, "O3": -0.88, "O4": -0.79}, "work_function_eV": {"clean": 5.3, "with_it": 5.37}, "d_band_centre_of_the_bonded_atoms_when_clean_eV": -1.46, "largest_move_of_a_slab_atom_Å": 0.18, "wavenumbers_cm-1": "72 109 126 176 214 243 288 350 405 483 638 698", "structure_Å": "Ru1 0.00 0.00 1.94; O2 0.04 1.85 2.02; O3 -2.10 0.18 1.57; O4 1.47 -1.04 2.14; Ru(s) 0.15 1.69 0.06; Ru(s) 1.57 -0.89 0.12; Ru(s) -1.33 -0.90 0.05; Ru(s) -2.58 1.51 0.06"}}, "notes": ["No barrier was sought between the gas and its adsorbed state."], "doubts": ["Some of these results are doubtful; see the notes after them."], "notes_on_the_results": {"doubts": ["On a rigid slab the saddle has no imaginary mode, so its lowest one is left out of the rates."]}, "run_times": ["a search for a fragment's poses with the learned potential PET-MAD (68 atoms): 134 s on 16 vCPUs (AMD EPYC).", "a search for a step's saddles with the learned potential PET-MAD (68 atoms): 539 s on 16 vCPUs (AMD EPYC).", "rev-vdW-DF2 search for a saddle and its ends in our DFT code, with the learned potential PET-MAD choosing the steps, 2 runs (68 atoms): 246 to 481 s each on 16 vCPUs (AMD EPYC).", "rev-vdW-DF2 relaxation of a slab in our DFT code (64 atoms): 29 s on 16 vCPUs (AMD EPYC).", "rev-vdW-DF2 single point on a slab in our DFT code, with a search for lower electronic states, 3 runs (64 to 68 atoms): 16 to 310 s each on 16 vCPUs (AMD EPYC).", "r²SCAN+rVV10 single point on a slab in our DFT code, with a search for lower electronic states, 2 runs (64 to 68 atoms): 107 to 130 s each on 16 vCPUs (AMD EPYC).", "optB88-vdW single point on a slab in our DFT code, with a search for lower electronic states, 2 runs (64 to 68 atoms): 32 to 40 s each on 16 vCPUs (AMD EPYC).", "RPBE single point on a slab in our DFT code, with a search for lower electronic states, 2 runs (64 to 68 atoms): 24 to 28 s each on 16 vCPUs (AMD EPYC).", "searches for saddles and their ends with a learned potential, and not DFT (68 atoms): 17 s on one shared H100.", "rev-vdW-DF2 force constants of an adsorbate by finite differences in our DFT code (68 atoms): 219 s on 16 vCPUs (AMD EPYC)."]}